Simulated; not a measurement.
{"formula": "CsUBr6", "space_group": "R-3m", "property": "band gap", "method": {"name": "HSE06, without phonons or spin–orbit coupling", "program": "dft", "known_error": "We have no test on such magnets, and in our tests on four magnetic dioxides of actinides HSE06 missed the measured gap by 0.3 eV on average."}, "notes": ["Whether the gap is direct is judged in the zone of the magnetic cell, which is twice as large as the crystal's primitive cell and folds its bands.", "Spin–orbit coupling, which is left out, splits a partly filled f shell, and may change this gap markedly.", "The remaining notes are on the crystal's structure and ground state.", "The ground state's moments on uranium are the spins alone, without the orbital moments that spin–orbit coupling brings. The real moments on uranium, and their order, may be quite different, or they may vanish.", "r²SCAN+U can choose the wrong magnetic order, or give one to a crystal that really has none."], "values": {"band_gap_eV": 2.58, "gap_type": "indirect", "least_direct_gap_eV": 2.67, "band_gap_with_spin_orbit_eV": null, "sizes_of_the_largest_moments_within_atomic_spheres_μB": {"U": 1.16}}, "structure": {"cell": {"a": 10.651, "c": 9.67}, "sites": [["Cs", "3a", 0, 0, 0], ["U", "3b", 0, 0, 0.5], ["Br", "18h", 0.1184, 0.8816, 0.6627]], "relaxed_in": "r²SCAN+U (U = 1 eV on uranium)", "starting_structure": "a guess, made by putting other elements into another crystal's structure, and relaxing or resizing it with learned potentials"}, "ground_state": {"method": "r²SCAN+U", "program": "dft", "energy_above_hull_meV_per_atom": 0, "band_gap_eV": 1.66, "band_gap_with_spin_orbit_eV": 1.58, "magnetic_order": "antiferromagnetic"}, "notes_on_the_results": {"notes": ["HSE06 with spin–orbit coupling isn't set up here for magnets. The change that the coupling makes in r²SCAN+U would leave a gap of 2.51 eV, but what it does to this partly filled shell there needn't hold in HSE06."]}, "run_times": {"this_property": ["HSE06 single point with band energies, 2 runs (16 atoms, 12 k-points, bands at 7 k-points, spin-polarised): 5.2 to 9.8 min each on 32 vCPUs (Intel Xeon).", "PBEsol+U single point, 2 runs (16 atoms, 6 k-points, spin-polarised): 26 to 45 s each on 4 vCPUs (Intel Xeon).", "PBEsol+U search for the lowest filling of the orbitals (16 atoms, 6 k-points, spin-polarised, light settings): 79 s on 4 vCPUs (Intel Xeon).", "Together these used 8.2 vCPU-hours."]}}